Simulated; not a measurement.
{"material": "amorphous GeSb₄Te₇", "nominal_atomic_percent": {"Ge": 8.33, "Sb": 33.33, "Te": 58.33}, "how_its_cells_were_made": "A learned potential (a NEP) cooled 6 melts of about 102 atoms (starting temperature 1200 K) at 2.1 to 6.3 K/ps, under 0.3 GPa, and another, PET-MAD, annealed them. VASP, in r²SCAN+rVV10 without spin, then relaxed each glass's atoms and volume at 0 K. The melts were cooled under a load, which was chosen to bring six trial glasses near their measured densities. So fast a quench leaves more disorder than a real glass has, and the composition may really crystallise or unmix.", "remarks": ["Some of these results are doubtful; see the notes after them."], "cells": 5, "density": {"method": "The volume that VASP's r²SCAN+rVV10 gave after the learned potential's quench.", "known_error": "It was about 4% under the measured density in 32 chalcogenide glasses and films.", "g_per_cm3": 5.75}, "thermal_conductivity": {"method": "Calculated by the harmonic theory of Allen and Feldman, in r²SCAN+rVV10 without spin, by our plane-wave PAW DFT code. That relaxed each cell's atoms again at its volume, to 0.003 eV/Å, and found its force constants by perturbation theory, at 300 eV and Γ. They were interpolated to 4×4×4 wavevectors, with the long-ranged forces of the Born charges. Those forces are left out in cells 1, 2 and 5, where the filled and empty levels at that k-point, which may be a defect's, lie within 0.5 eV, and the levels there are smeared by 0.05 eV. A mode's diffusivity sums its couplings to the others by the heat flux, and we gave that sum's delta function a Gaussian's standard deviation of 0.26 to 0.27 meV, which is four spacings of the lower half of the modes. The modes have Bose–Einstein statistics, and the structure is frozen at every temperature. Anharmonicity, the long free paths of sound waves, any electrons' heat and a film's interfaces are left out.", "known_error": "It usually reads low, and it failed its check on changes. For about 35 chalcogenide glasses and films at room temperature, it gave a median of about 0.75 of the measured value, and 0.6 to 1.15 for eight in ten. Most bulk selenides read about 0.7, as did Ge₂Sb₂Te₅, the best-measured film, while one laboratory's films and two Te-rich glasses mostly read high. It followed the changes among bulk Ge–Ga–Se glasses, but among like tellurides it did worse than assuming none. Other temperatures are unchecked, and many such glasses soften or crystallise below 600 K.", "numerical_tests": "In tests on about ten chalcogenide cells, another k-point moved the value at 300 K by up to 4%, and the recommended 500 eV by about 1% at most. Leaving out the Born charges' forces lowered it by 2 to 6%. VASP's force constants, with our own sum, gave 7% more in one cell. Twice the atoms moved GeSe₂'s by −1 ± 3%.", "cautions": ["Some of these results are doubtful; see the notes after them."], "at_300_k_w_per_m_k": 0.154, "its_standard_error_over_the_cells": 0.002, "by_cell_at_300_k_w_per_m_k": {"1": 0.158, "2": 0.147, "3": 0.16, "4": 0.154, "5": 0.15}, "thermal_diffusivity_at_300_k_mm2_per_s": 0.133, "by_temperature_w_per_m_k": {"100 K": 0.144, "150 K": 0.15, "200 K": 0.152, "250 K": 0.153, "300 K": 0.154, "400 K": 0.154, "500 K": 0.155, "600 K": 0.155}, "notes_on_the_results": {"cautions": ["In cell 3, some interpolated modes away from Γ are imaginary, and are left out."]}}, "minimum_thermal_conductivity": {"method": "Cahill and Pohl's formula, for comparison, with the speeds of sound from Voigt's averages of VASP's r²SCAN+rVV10 elastic constants. For those a learned potential proposed how the ions follow a strain.", "known_error": "It reads high. For about 35 chalcogenides, the value at 300 K was a median 1.3 times the measured one, and 1.1 to 2.1 for eight in ten. Such cells' Young's moduli average about 14% under the measured ones, so the speeds are probably a little low.", "longitudinal_and_transverse_speeds_km_per_s": [2.23, 1.18], "at_300_k_w_per_m_k": 0.24, "at_high_temperature_w_per_m_k": 0.24}, "thermodynamics": {"method": "Our harmonic sums over the same r²SCAN+rVV10 modes of our DFT code, at constant volume.", "known_error": "They weren't checked against measurements. They leave out anharmonicity, expansion, the glass transition and the configurational entropy.", "heat_capacity_j_per_g_k": {"100 K": 0.173, "150 K": 0.189, "200 K": 0.196, "250 K": 0.2, "300 K": 0.201, "400 K": 0.203, "500 K": 0.204, "600 K": 0.205}, "vibrational_entropy_at_300_k_j_per_k_and_mole_of_atoms": 49.9, "zero_point_energy_mev_per_atom": 17.5}, "vibrations": {"method": "Our sums over the same harmonic r²SCAN+rVV10 modes and Allen–Feldman diffusivities of our DFT code, with the cells pooled. A participation ratio is 1 where all atoms share a mode's energy equally.", "known_error": "They weren't checked against measurements. In four cells of various glasses, VASP's wavenumbers agreed within about 5 cm⁻¹ (root mean square). So small a cell describes the lowest band poorly, and overstates a localised mode's participation ratio.", "columns": ["per cent of the modes", "their mean diffusivity in mm²/s", "per cent of the conductivity at 300 K", "their mean participation ratio at Γ", "per cent of the infrared intensity at Γ, by the Born charges of cells 3 and 4"], "by_wavenumber_per_cm": {"0 to 20": [3.6, 0.489, 13.6, 0.44, 1.7], "20 to 40": [12.9, 0.273, 27.2, 0.48, 5.7], "40 to 60": [17.0, 0.187, 24.5, 0.5, 9.8], "60 to 80": [15.6, 0.131, 15.7, 0.45, 13.9], "80 to 100": [9.2, 0.076, 5.3, 0.27, 11.4], "100 to 120": [7.2, 0.059, 3.2, 0.18, 18.8], "120 to 140": [9.3, 0.062, 4.3, 0.25, 18.0], "140 to 160": [12.1, 0.049, 4.4, 0.25, 11.9], "160 to 180": [9.0, 0.029, 1.9, 0.17, 5.7], "180 to 200": [1.1, 0.005, 0.0, 0.04, 0.9], "200 to 220": [1.8, 0.002, 0.0, 0.03, 1.3], "220 to 240": [1.0, 0.001, 0.0, 0.02, 1.0], "260 to 280": [0.1, 0.0, 0.0, 0.02, 0.0]}}, "notes_on_the_results": {"remarks": ["5 of the 6 melts showed Bragg peaks at first, and ended amorphous only when cooled again, faster.", "1 of the 6 melts ended with crystallites or stacked layers, and is left out."]}, "run_times": ["melt and quench on a learned NEP in LAMMPS, and an anneal on PET-MAD-S 1.6, 6 runs (101 to 103 atoms): 807 to 1,242 s each on 4 vCPUs (AMD EPYC, Intel Xeon).", "r²SCAN+rVV10 relaxation, perturbation theory and Allen–Feldman sums in our DFT code, 3 runs (101 to 103 atoms): 2,831 to 3,141 s each on 16 vCPUs (AMD EPYC).", "r²SCAN+rVV10 relaxation, perturbation theory with a field and Allen–Feldman sums in our DFT code, 2 runs (101 to 103 atoms): 2,989 to 3,702 s each on 16 vCPUs (AMD EPYC)."]}